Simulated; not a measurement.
{"formula": "Ca4EuO(BO3)3", "space_group": "Cm", "property": "magnetic ground state among collinear orders", "method": {"name": "r²SCAN", "program": "dft", "known_error": "On compounds whose moments are Eu's in our tests, it told rightly whether a magnet has a net moment or is an antiferromagnet in 40 of 65, gave a net moment to 25 of the 51 antiferromagnets, and gave moments to all 6 that have no magnetic order. Its competing phases and elements may have used one too. Put on one zero, their energies agreed within 0.13 meV per atom in nine of ten, but about one magnetic run in fifty ended in another state."}, "notes": ["The moments are spins alone, and a site's is that within a sphere whose radius is about 0.4 of its atom's shortest bond.", "A label such as O1 counts that element's sites, in the structure's order.", "r²SCAN puts Eu's filled 4f levels too high, which narrows the gap of a compound of divalent Eu or closes it, and its volume can be 5% too small. It also binds trivalent Eu too weakly, by about 0.6 eV for each Eu atom beyond its usual error, in our test against measurement.", "Beside the open 4f shell of trivalent Ce, Eu or Yb, the gap in r²SCAN usually opens at the 4f levels, and was 4 to 8 times too narrow in our tests on five oxides."], "caution": "Some of these results are doubtful; see the notes after them.", "values": {"magnetic_order": "ferromagnetic", "kind_of_order_is_decided_in_this_method": false, "net_moment_μB_per_formula_unit": 6.0, "magnetisation_T": 0.31, "site_moments_μB": {"Eu": 5.93, "O1": -0.09}, "list_of_orders": [{"order": "parallel spins", "energy_meV_per_magnetic_atom": 0}, {"order": "spins opposed in none of the Eu–Eu pairs at 3.57 Å, none at 8.06 Å and all at 8.97 Å", "energy_meV_per_magnetic_atom": 0.0}, {"order": "spins opposed in none of the Eu–Eu pairs at 3.57 Å, all at 8.06 Å and half at 8.97 Å", "energy_meV_per_magnetic_atom": 0.0}, {"order": "spins opposed in half of the Eu–Eu pairs at 3.57 Å, all at 8.06 Å and half at 8.97 Å", "energy_meV_per_magnetic_atom": 3.8}, {"order": "spins opposed in all of the Eu–Eu pairs at 3.57 Å, all at 8.06 Å and half at 8.97 Å", "energy_meV_per_magnetic_atom": 7.3}]}, "structure": {"cell": {"a": 8.057, "b": 16.033, "c": 3.567, "beta": 101.4}, "sites": [["Ca", "4b", 0, 0.113, 0], ["Ca", "4b", 0.1246, 0.3168, 0.3321], ["Eu", "2a", 0.3587, 0, 0.6734], ["B", "2a", 0.7336, 0, 0.3737], ["B", "4b", 0.3123, 0.194, 0.7569], ["O", "2a", 0.1841, 0, 0.0874], ["O", "2a", 0.5586, 0, 0.2772], ["O", "4b", 0.1552, 0.17, 0.5595], ["O", "4b", 0.3283, 0.2687, 0.9503], ["O", "4b", 0.32, 0.4255, 0.4212], ["O", "4b", 0.4523, 0.1442, 0.756]], "relaxed_in": "r²SCAN", "starting_structure": "a calculated one from the Open Quantum Materials Database"}, "ground_state": {"method": "r²SCAN", "program": "dft", "energy_above_hull_meV_per_atom": 0}, "notes_on_the_results": {"notes": ["By their coarse meshes of k-points, the list's energies can be several meV off.", "Its Eu has a moment of about 6 μB, which marks it as trivalent, or nearly so. The real trivalent ion has no moment in its ground state, since its orbital moment, which is left out here, cancels its spin. r²SCAN also puts its one empty majority-spin 4f level at or just above the Fermi level, which closes any real gap or makes it far too narrow.", "The magnetic order is undecided, since the lowest states are too close to rank with confidence. One of them has opposed spins and no net moment, and the values are for another.", "This is the lowest state found from seven collinear starts. The list's distances and energies, per Eu, are from rougher runs with fewer k-points, on the structure relaxed from parallel spins. With the full k-points, and relaxed only where that promised a gain, the best other state lies within 0.1 meV per Eu of it. In the rougher runs, an opposed order at +3.8 meV per Eu has a gap in r²SCAN that is 0.17 eV wider than parallel spins'. The list leaves out further states, from +7.3 up."]}}